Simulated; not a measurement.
{"formula": "CeIn2WO8", "space_group": "Cmmm", "property": "band gap", "method": {"name": "HSE06, without phonons or spin–orbit coupling, but for the values that name the coupling", "program": "dft", "known_error": "In our three tests on gaps that end in an empty f level, HSE06 without spin–orbit coupling lay 0 to 1.1 eV above the measured optical gap."}, "notes": ["HSE06's band edges were sought on its k-mesh, at points where the ground state's bands lie at or near their edges, and where its own levels pointed to a narrower gap. So a place that symmetry doesn't fix is usually taken from those bands, and is only rough.", "The change that spin–orbit coupling makes to the gap is from HSE06 made self-consistent with it.", "Coordinates of k are in the reciprocal axes of the conventional cell."], "values": {"band_gap_eV": 3.68, "gap_type": "indirect", "valence_top_at": "near k = (0, 0.25, 0)", "conduction_bottom_at": "zone-boundary point k = (0, 1, 0.5)", "least_direct_gap_eV": 3.88, "least_direct_gap_at": "zone-boundary point k = (0, 1, 0.5)", "band_gap_with_spin_orbit_eV": 3.64, "least_direct_gap_with_spin_orbit_eV": 3.83}, "structure": {"cell": {"a": 6.81, "b": 6.918, "c": 6.678}, "sites": [["Ce", "2a", 0, 0, 0], ["In", "4l", 0, 0.5, 0.2591], ["W", "2d", 0, 0, 0.5], ["O", "4g", 0.3098, 0, 0], ["O", "4h", 0.2846, 0, 0.5], ["O", "8n", 0, 0.1866, 0.2884]], "relaxed_in": "r²SCAN", "starting_structure": "a calculated one from the Alexandria database"}, "ground_state": {"method": "r²SCAN", "program": "dft", "energy_above_hull_meV_per_atom": 41, "band_gap_eV": 2.18, "band_gap_with_spin_orbit_eV": 2.09, "magnetic_order": "none"}, "run_times": {"this_property": ["HSE06 single point with band energies, 2 runs (12 atoms, bands at 1 k-point): 13 s (32 k-points) and 23 s (64 k-points) on 16 vCPUs (AMD EPYC).", "HSE06+SOC single point with band energies (12 atoms, 32 k-points, bands at 1 k-point): 76 s on 16 vCPUs (AMD EPYC).", "Together these used 30 vCPU-minutes."]}}